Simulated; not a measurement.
{"series": "The resistance that guests add to the (131) twin boundary of TiSi2 (C54)", "what_changes": "the guest", "about": "These values are gathered from the members' own records, and the series may have further members that aren't given here. A pair of members is compared in the methods that have both. The methods disagree on it if two put it in opposite orders, each by more than any stated margin, and it's otherwise too close to tell if one is within that margin. Signs are counted likewise. A percentage is null where the mean size is within the margin. Agreement between methods doesn't show that they're right.", "quantities": [{"quantity": "the added specific resistance at 1.37 guests per nm², in fΩ m²", "methods_and_checks": [{"for": ["Al in place of Si", "Al in place of Ti", "B as an interstitial", "B in place of Si", "C as an interstitial", "C in place of Si", "Cl in place of Si", "Cl in place of Ti", "Co in place of Si", "Co in place of Ti", "F as an interstitial", "H as an interstitial", "Mg in place of Si", "Mg in place of Ti", "Mo in place of Si", "Mo in place of Ti", "N as an interstitial", "Ni in place of Si", "Ni in place of Ti", "O as an interstitial", "P in place of Si", "P in place of Ti", "Ru in place of Si", "Ru in place of Ti", "S in place of Si", "S in place of Ti", "Si in place of Ti", "Sn in place of Si", "Sn in place of Ti", "Ta in place of Si", "Ta in place of Ti", "Ti in place of Si", "W in place of Si", "W in place of Ti", "Zn in place of Si", "Zn in place of Ti"], "about": "Landauer transmission from plane-wave DFT, in r²SCAN, PBEsol and LAK (the meta-GGA of Lebeda, Aschebrock and Kümmel), across one flat, ordered boundary that r²SCAN relaxed from potentials' proposals. The resistance leaves out the perfect crystals' ballistic one. We found no usable measurement of what a known amount of an impurity adds to a boundary's resistance. On elemental metals' clean boundaries this method missed its lab check, as in earlier studies, since real polycrystals resisted up to several times as much. The guests are an ordered array, relaxed from the lowest site that a dilute search found."}, {"for": ["Mn in place of Si", "Mn in place of Ti"], "about": "The resistance leaves out the perfect crystals' ballistic one. We found no usable measurement of what a known amount of an impurity adds to a boundary's resistance. On elemental metals' clean boundaries this method missed its lab check, as in earlier studies, since real polycrystals resisted up to several times as much. The guests are an ordered array, relaxed from the lowest site that a dilute search found."}], "members": [{"member": "Al in place of Si", "note": "The clean boundary has 1.94 fΩ m² in r²SCAN. In r²SCAN and PBEsol and LAK this cell or the clean one lacks the second, refined self-consistent run, so their difference is less sure.", "r²SCAN": -0.22, "PBEsol": -0.22, "LAK": -0.21}, {"member": "Al in place of Ti", "note": "The clean boundary has 1.94 fΩ m² in r²SCAN. In r²SCAN and PBEsol and LAK this cell or the clean one lacks the second, refined self-consistent run, so their difference is less sure.", "r²SCAN": -0.18, "PBEsol": -0.15, "LAK": -0.17}, {"member": "B as an interstitial", "note": "The clean boundary has 1.94 fΩ m² in r²SCAN. In r²SCAN and PBEsol and LAK this cell or the clean one lacks the second, refined self-consistent run, so their difference is less sure.", "r²SCAN": 0.04, "PBEsol": 0.05, "LAK": 0.05}, {"member": "B in place of Si", "note": "The clean boundary has 1.94 fΩ m² in r²SCAN. In r²SCAN and PBEsol and LAK this cell or the clean one lacks the second, refined self-consistent run, so their difference is less sure.", "r²SCAN": -0.07, "PBEsol": -0.05, "LAK": -0.08}, {"member": "C as an interstitial", "note": "The clean boundary has 1.94 fΩ m² in r²SCAN. In r²SCAN and PBEsol and LAK this cell or the clean one lacks the second, refined self-consistent run, so their difference is less sure.", "r²SCAN": -0.24, "PBEsol": -0.24, "LAK": -0.23}, {"member": "C in place of Si", "note": "The clean boundary has 1.94 fΩ m² in r²SCAN. In r²SCAN and PBEsol and LAK this cell or the clean one lacks the second, refined self-consistent run, so their difference is less sure.", "r²SCAN": -0.21, "PBEsol": -0.19, "LAK": -0.21}, {"member": "Cl in place of Si", "note": "The clean boundary has 1.94 fΩ m² in r²SCAN. In r²SCAN and PBEsol and LAK this cell or the clean one lacks the second, refined self-consistent run, so their difference is less sure.", "r²SCAN": 0.01, "PBEsol": 0.0, "LAK": 0.02}, {"member": "Cl in place of Ti", "note": "The clean boundary has 1.94 fΩ m² in r²SCAN. Its lowest form touches its own image in this narrow cell, or nearly. In r²SCAN and PBEsol and LAK this cell or the clean one lacks the second, refined self-consistent run, so their difference is less sure.", "r²SCAN": 0.02, "PBEsol": 0.02, "LAK": 0.04}, {"member": "Co in place of Si", "note": "The clean boundary has 1.94 fΩ m² in r²SCAN. In r²SCAN and PBEsol and LAK this cell or the clean one lacks the second, refined self-consistent run, so their difference is less sure.", "r²SCAN": 0.01, "PBEsol": 0.02, "LAK": 0.01}, {"member": "Co in place of Ti", "note": "The clean boundary has 1.94 fΩ m² in r²SCAN. In r²SCAN and PBEsol and LAK this cell or the clean one lacks the second, refined self-consistent run, so their difference is less sure.", "r²SCAN": 0.05, "PBEsol": 0.08, "LAK": 0.07}, {"member": "F as an interstitial", "note": "The clean boundary has 1.94 fΩ m² in r²SCAN. In r²SCAN and PBEsol and LAK this cell or the clean one lacks the second, refined self-consistent run, so their difference is less sure.", "r²SCAN": -0.07, "PBEsol": -0.05, "LAK": -0.05}, {"member": "H as an interstitial", "note": "The clean boundary has 1.94 fΩ m² in r²SCAN. In r²SCAN and PBEsol and LAK this cell or the clean one lacks the second, refined self-consistent run, so their difference is less sure.", "r²SCAN": 0.02, "PBEsol": 0.02, "LAK": 0.03}, {"member": "Mg in place of Si", "note": "The clean boundary has 1.94 fΩ m² in r²SCAN. In r²SCAN and PBEsol and LAK this cell or the clean one lacks the second, refined self-consistent run, so their difference is less sure.", "r²SCAN": -0.25, "PBEsol": -0.24, "LAK": -0.23}, {"member": "Mg in place of Ti", "note": "The clean boundary has 1.94 fΩ m² in r²SCAN. In r²SCAN and PBEsol and LAK this cell or the clean one lacks the second, refined self-consistent run, so their difference is less sure.", "r²SCAN": 0.03, "PBEsol": 0.05, "LAK": 0.03}, {"member": "Mn in place of Si", "r²SCAN": -0.09, "PBEsol": -0.04, "LDA": -0.03}, {"member": "Mn in place of Ti", "r²SCAN": -0.06, "PBEsol": 0.02, "LDA": 0.01}, {"member": "Mo in place of Si", "note": "The clean boundary has 1.94 fΩ m² in r²SCAN. In r²SCAN and PBEsol and LAK this cell or the clean one lacks the second, refined self-consistent run, so their difference is less sure.", "r²SCAN": -0.01, "PBEsol": 0.02, "LAK": 0.0}, {"member": "Mo in place of Ti", "note": "The clean boundary has 1.94 fΩ m² in r²SCAN. In r²SCAN the guest hardly binds to this boundary, if at all, so it wouldn't gather there. Its site lies 0.4 Å from the plane. In r²SCAN and PBEsol and LAK this cell or the clean one lacks the second, refined self-consistent run, so their difference is less sure.", "r²SCAN": 0.32, "PBEsol": 0.31, "LAK": 0.32}, {"member": "N as an interstitial", "note": "The clean boundary has 1.94 fΩ m² in r²SCAN. In r²SCAN and PBEsol and LAK this cell or the clean one lacks the second, refined self-consistent run, so their difference is less sure.", "r²SCAN": -0.1, "PBEsol": -0.08, "LAK": -0.09}, {"member": "Ni in place of Si", "note": "The clean boundary has 1.94 fΩ m² in r²SCAN. In r²SCAN and PBEsol and LAK this cell or the clean one lacks the second, refined self-consistent run, so their difference is less sure.", "r²SCAN": -0.09, "PBEsol": -0.07, "LAK": -0.08}, {"member": "Ni in place of Ti", "note": "The clean boundary has 1.94 fΩ m² in r²SCAN. In r²SCAN and PBEsol and LAK this cell or the clean one lacks the second, refined self-consistent run, so their difference is less sure.", "r²SCAN": 0.17, "PBEsol": 0.19, "LAK": 0.17}, {"member": "O as an interstitial", "note": "The clean boundary has 1.94 fΩ m² in r²SCAN. In r²SCAN and PBEsol and LAK this cell or the clean one lacks the second, refined self-consistent run, so their difference is less sure.", "r²SCAN": -0.15, "PBEsol": -0.13, "LAK": -0.14}, {"member": "P in place of Si", "note": "The clean boundary has 1.94 fΩ m² in r²SCAN. In r²SCAN and PBEsol and LAK this cell or the clean one lacks the second, refined self-consistent run, so their difference is less sure.", "r²SCAN": -0.02, "PBEsol": -0.02, "LAK": 0.0}, {"member": "P in place of Ti", "note": "The clean boundary has 1.94 fΩ m² in r²SCAN. In r²SCAN and PBEsol and LAK this cell or the clean one lacks the second, refined self-consistent run, so their difference is less sure.", "r²SCAN": -0.21, "PBEsol": -0.19, "LAK": -0.21}, {"member": "Ru in place of Si", "note": "The clean boundary has 1.94 fΩ m² in r²SCAN. In r²SCAN and PBEsol and LAK this cell or the clean one lacks the second, refined self-consistent run, so their difference is less sure.", "r²SCAN": 0.1, "PBEsol": 0.11, "LAK": 0.11}, {"member": "Ru in place of Ti", "note": "The clean boundary has 1.94 fΩ m² in r²SCAN. In r²SCAN and PBEsol and LAK this cell or the clean one lacks the second, refined self-consistent run, so their difference is less sure.", "r²SCAN": 0.0, "PBEsol": 0.01, "LAK": 0.02}, {"member": "S in place of Si", "note": "The clean boundary has 1.94 fΩ m² in r²SCAN. In r²SCAN and PBEsol and LAK this cell or the clean one lacks the second, refined self-consistent run, so their difference is less sure.", "r²SCAN": 0.22, "PBEsol": 0.2, "LAK": 0.22}, {"member": "S in place of Ti", "note": "The clean boundary has 1.94 fΩ m² in r²SCAN. Its lowest form touches its own image in this narrow cell, or nearly. In r²SCAN and PBEsol and LAK this cell or the clean one lacks the second, refined self-consistent run, so their difference is less sure.", "r²SCAN": -0.05, "PBEsol": -0.04, "LAK": -0.06}, {"member": "Si in place of Ti", "note": "The clean boundary has 1.94 fΩ m² in r²SCAN. In r²SCAN and PBEsol and LAK this cell or the clean one lacks the second, refined self-consistent run, so their difference is less sure.", "r²SCAN": -0.14, "PBEsol": -0.13, "LAK": -0.13}, {"member": "Sn in place of Si", "note": "The clean boundary has 1.94 fΩ m² in r²SCAN. In r²SCAN and PBEsol and LAK this cell or the clean one lacks the second, refined self-consistent run, so their difference is less sure.", "r²SCAN": -0.2, "PBEsol": -0.19, "LAK": -0.19}, {"member": "Sn in place of Ti", "note": "The clean boundary has 1.94 fΩ m² in r²SCAN. In r²SCAN and PBEsol and LAK this cell or the clean one lacks the second, refined self-consistent run, so their difference is less sure.", "r²SCAN": 0.05, "PBEsol": 0.07, "LAK": 0.05}, {"member": "Ta in place of Si", "note": "The clean boundary has 1.94 fΩ m² in r²SCAN. In r²SCAN and PBEsol and LAK this cell or the clean one lacks the second, refined self-consistent run, so their difference is less sure.", "r²SCAN": -0.03, "PBEsol": 0.0, "LAK": -0.02}, {"member": "Ta in place of Ti", "note": "The clean boundary has 1.94 fΩ m² in r²SCAN. In r²SCAN the guest hardly binds to this boundary, if at all, so it wouldn't gather there. Its site lies 0.4 Å from the plane. In r²SCAN and PBEsol and LAK this cell or the clean one lacks the second, refined self-consistent run, so their difference is less sure.", "r²SCAN": 0.04, "PBEsol": 0.04, "LAK": 0.04}, {"member": "Ti in place of Si", "note": "The clean boundary has 1.94 fΩ m² in r²SCAN. In r²SCAN and PBEsol and LAK this cell or the clean one lacks the second, refined self-consistent run, so their difference is less sure.", "r²SCAN": -0.05, "PBEsol": -0.03, "LAK": -0.04}, {"member": "W in place of Si", "note": "The clean boundary has 1.94 fΩ m² in r²SCAN. In r²SCAN and PBEsol and LAK this cell or the clean one lacks the second, refined self-consistent run, so their difference is less sure.", "r²SCAN": -0.02, "PBEsol": 0.0, "LAK": -0.02}, {"member": "W in place of Ti", "note": "The clean boundary has 1.94 fΩ m² in r²SCAN. In r²SCAN the guest hardly binds to this boundary, if at all, so it wouldn't gather there. Its site lies 0.4 Å from the plane. In r²SCAN and PBEsol and LAK this cell or the clean one lacks the second, refined self-consistent run, so their difference is less sure.", "r²SCAN": 0.27, "PBEsol": 0.26, "LAK": 0.26}, {"member": "Zn in place of Si", "note": "The clean boundary has 1.94 fΩ m² in r²SCAN. In r²SCAN and PBEsol and LAK this cell or the clean one lacks the second, refined self-consistent run, so their difference is less sure.", "r²SCAN": -0.12, "PBEsol": -0.1, "LAK": -0.13}, {"member": "Zn in place of Ti", "note": "The clean boundary has 1.94 fΩ m² in r²SCAN. In r²SCAN and PBEsol and LAK this cell or the clean one lacks the second, refined self-consistent run, so their difference is less sure.", "r²SCAN": 0.14, "PBEsol": 0.15, "LAK": 0.13}], "agreement": {"margin": 0.058, "PBEsol against r²SCAN": {"on_each_member's_sign": {"agree": 18, "disagree": 0, "too_close_to_tell": 20}, "on_each_pair's_order": {"agree": 508, "disagree": 0, "too_close_to_tell": 195}, "mean_difference": 0.0145, "mean_absolute_difference_as_percent_of_the_mean_size": 16.0, "mean_absolute_difference_in_changes_between_members_as_percent_of_their_mean_size": 11.6}, "LAK against r²SCAN": {"on_each_member's_sign": {"agree": 19, "disagree": 0, "too_close_to_tell": 17}, "on_each_pair's_order": {"agree": 475, "disagree": 0, "too_close_to_tell": 155}, "mean_difference": 0.00611, "mean_absolute_difference_as_percent_of_the_mean_size": 8.2, "mean_absolute_difference_in_changes_between_members_as_percent_of_their_mean_size": 6.5}, "LDA against r²SCAN": {"on_each_member's_sign": {"agree": 0, "disagree": 0, "too_close_to_tell": 2}, "on_each_pair's_order": {"agree": 0, "disagree": 0, "too_close_to_tell": 1}, "mean_difference": 0.065, "mean_absolute_difference_as_percent_of_the_mean_size": 86.7, "mean_absolute_difference_in_changes_between_members_as_percent_of_their_mean_size": null}}}, {"quantity": "the added specific resistance at 2.74 guests per nm², in fΩ m²", "methods_and_checks": [{"for": ["Al in place of Si", "Al in place of Ti", "B as an interstitial", "B in place of Si", "C as an interstitial", "C in place of Si", "Cl in place of Si", "Cl in place of Ti", "Co in place of Si", "Co in place of Ti", "F as an interstitial", "H as an interstitial", "Mg in place of Si", "Mg in place of Ti", "Mo in place of Si", "Mo in place of Ti", "N as an interstitial", "Ni in place of Si", "Ni in place of Ti", "O as an interstitial", "P in place of Si", "P in place of Ti", "Ru in place of Si", "Ru in place of Ti", "S in place of Si", "S in place of Ti", "Si in place of Ti", "Sn in place of Si", "Sn in place of Ti", "Ta in place of Si", "Ta in place of Ti", "Ti in place of Si", "W in place of Si", "W in place of Ti", "Zn in place of Si", "Zn in place of Ti"], "about": "Landauer transmission from plane-wave DFT, in r²SCAN, PBEsol and LAK (the meta-GGA of Lebeda, Aschebrock and Kümmel), across one flat, ordered boundary that r²SCAN relaxed from potentials' proposals. The resistance leaves out the perfect crystals' ballistic one. We found no usable measurement of what a known amount of an impurity adds to a boundary's resistance. On elemental metals' clean boundaries this method missed its lab check, as in earlier studies, since real polycrystals resisted up to several times as much. The guests are an ordered array, relaxed from the lowest site that a dilute search found."}, {"for": ["Mn in place of Si", "Mn in place of Ti"], "about": "The resistance leaves out the perfect crystals' ballistic one. We found no usable measurement of what a known amount of an impurity adds to a boundary's resistance. On elemental metals' clean boundaries this method missed its lab check, as in earlier studies, since real polycrystals resisted up to several times as much. The guests are an ordered array, relaxed from the lowest site that a dilute search found."}], "members": [{"member": "Al in place of Si", "note": "The clean boundary has 1.94 fΩ m² in r²SCAN. In r²SCAN and PBEsol and LAK this cell or the clean one lacks the second, refined self-consistent run, so their difference is less sure.", "r²SCAN": -0.37, "PBEsol": -0.36, "LAK": -0.36}, {"member": "Al in place of Ti", "note": "The clean boundary has 1.94 fΩ m² in r²SCAN. In r²SCAN and PBEsol and LAK this cell or the clean one lacks the second, refined self-consistent run, so their difference is less sure.", "r²SCAN": 0.09, "PBEsol": 0.1, "LAK": 0.08}, {"member": "B as an interstitial", "note": "The clean boundary has 1.94 fΩ m² in r²SCAN. In r²SCAN and PBEsol and LAK this cell or the clean one lacks the second, refined self-consistent run, so their difference is less sure.", "r²SCAN": -0.17, "PBEsol": -0.14, "LAK": -0.15}, {"member": "B in place of Si", "note": "The clean boundary has 1.94 fΩ m² in r²SCAN. In r²SCAN and PBEsol and LAK this cell or the clean one lacks the second, refined self-consistent run, so their difference is less sure.", "r²SCAN": -0.05, "PBEsol": -0.02, "LAK": -0.06}, {"member": "C as an interstitial", "note": "The clean boundary has 1.94 fΩ m² in r²SCAN. In r²SCAN and PBEsol and LAK this cell or the clean one lacks the second, refined self-consistent run, so their difference is less sure.", "r²SCAN": -0.34, "PBEsol": -0.34, "LAK": -0.32}, {"member": "C in place of Si", "note": "The clean boundary has 1.94 fΩ m² in r²SCAN. In r²SCAN and PBEsol and LAK this cell or the clean one lacks the second, refined self-consistent run, so their difference is less sure.", "r²SCAN": 0.05, "PBEsol": 0.05, "LAK": 0.07}, {"member": "Cl in place of Si", "note": "The clean boundary has 1.94 fΩ m² in r²SCAN. In r²SCAN and PBEsol and LAK this cell or the clean one lacks the second, refined self-consistent run, so their difference is less sure.", "r²SCAN": -0.07, "PBEsol": -0.06, "LAK": -0.06}, {"member": "Cl in place of Ti", "note": "The clean boundary has 1.94 fΩ m² in r²SCAN. Its lowest form touches its own image in this narrow cell, or nearly. From its start at the searched site the grains slid by 0.3 Å, and neighbours' distances changed by up to 0.8 Å. So the boundary has changed its form, and the added resistance includes that. In r²SCAN and PBEsol and LAK this cell or the clean one lacks the second, refined self-consistent run, so their difference is less sure.", "r²SCAN": 0.24, "PBEsol": 0.22, "LAK": 0.25}, {"member": "Co in place of Si", "note": "The clean boundary has 1.94 fΩ m² in r²SCAN. In r²SCAN and PBEsol and LAK this cell or the clean one lacks the second, refined self-consistent run, so their difference is less sure.", "r²SCAN": 0.1, "PBEsol": 0.09, "LAK": 0.1}, {"member": "Co in place of Ti", "note": "The clean boundary has 1.94 fΩ m² in r²SCAN. In r²SCAN and PBEsol and LAK this cell or the clean one lacks the second, refined self-consistent run, so their difference is less sure.", "r²SCAN": 0.19, "PBEsol": 0.21, "LAK": 0.21}, {"member": "F as an interstitial", "note": "The clean boundary has 1.94 fΩ m² in r²SCAN. In r²SCAN and PBEsol and LAK this cell or the clean one lacks the second, refined self-consistent run, so their difference is less sure.", "r²SCAN": -0.03, "PBEsol": -0.03, "LAK": -0.01}, {"member": "H as an interstitial", "note": "The clean boundary has 1.94 fΩ m² in r²SCAN. In r²SCAN and PBEsol and LAK this cell or the clean one lacks the second, refined self-consistent run, so their difference is less sure.", "r²SCAN": 0.06, "PBEsol": 0.06, "LAK": 0.06}, {"member": "Mg in place of Si", "note": "The clean boundary has 1.94 fΩ m² in r²SCAN. In r²SCAN and PBEsol and LAK this cell or the clean one lacks the second, refined self-consistent run, so their difference is less sure.", "r²SCAN": -0.15, "PBEsol": -0.13, "LAK": -0.13}, {"member": "Mg in place of Ti", "note": "The clean boundary has 1.94 fΩ m² in r²SCAN. In r²SCAN and PBEsol and LAK this cell or the clean one lacks the second, refined self-consistent run, so their difference is less sure.", "r²SCAN": 0.17, "PBEsol": 0.22, "LAK": 0.13}, {"member": "Mn in place of Si", "r²SCAN": 0.11, "PBEsol": 0.11, "LDA": 0.13}, {"member": "Mn in place of Ti", "r²SCAN": 0.08, "PBEsol": 0.45, "LDA": 0.44}, {"member": "Mo in place of Si", "note": "The clean boundary has 1.94 fΩ m² in r²SCAN. In r²SCAN and PBEsol and LAK this cell or the clean one lacks the second, refined self-consistent run, so their difference is less sure.", "r²SCAN": 0.37, "PBEsol": 0.38, "LAK": 0.37}, {"member": "Mo in place of Ti", "note": "The clean boundary has 1.94 fΩ m² in r²SCAN. In r²SCAN the guest hardly binds to this boundary, if at all, so it wouldn't gather there. Its site lies 0.4 Å from the plane. In r²SCAN and PBEsol and LAK this cell or the clean one lacks the second, refined self-consistent run, so their difference is less sure.", "r²SCAN": 0.73, "PBEsol": 0.7, "LAK": 0.74}, {"member": "N as an interstitial", "note": "The clean boundary has 1.94 fΩ m² in r²SCAN. In r²SCAN and PBEsol and LAK this cell or the clean one lacks the second, refined self-consistent run, so their difference is less sure.", "r²SCAN": 0.13, "PBEsol": 0.14, "LAK": 0.12}, {"member": "Ni in place of Si", "note": "The clean boundary has 1.94 fΩ m² in r²SCAN. In r²SCAN and PBEsol and LAK this cell or the clean one lacks the second, refined self-consistent run, so their difference is less sure.", "r²SCAN": 0.01, "PBEsol": 0.01, "LAK": 0.03}, {"member": "Ni in place of Ti", "note": "The clean boundary has 1.94 fΩ m² in r²SCAN. In r²SCAN and PBEsol and LAK this cell or the clean one lacks the second, refined self-consistent run, so their difference is less sure.", "r²SCAN": 0.34, "PBEsol": 0.38, "LAK": 0.33}, {"member": "O as an interstitial", "note": "The clean boundary has 1.94 fΩ m² in r²SCAN. In r²SCAN and PBEsol and LAK this cell or the clean one lacks the second, refined self-consistent run, so their difference is less sure.", "r²SCAN": -0.13, "PBEsol": -0.13, "LAK": -0.12}, {"member": "P in place of Si", "note": "The clean boundary has 1.94 fΩ m² in r²SCAN. In r²SCAN and PBEsol and LAK this cell or the clean one lacks the second, refined self-consistent run, so their difference is less sure.", "r²SCAN": -0.05, "PBEsol": -0.06, "LAK": -0.03}, {"member": "P in place of Ti", "note": "The clean boundary has 1.94 fΩ m² in r²SCAN. In r²SCAN and PBEsol and LAK this cell or the clean one lacks the second, refined self-consistent run, so their difference is less sure.", "r²SCAN": -0.17, "PBEsol": -0.16, "LAK": -0.16}, {"member": "Ru in place of Si", "note": "The clean boundary has 1.94 fΩ m² in r²SCAN. From its start at the searched site the grains slid by 0.3 Å, and neighbours' distances changed by up to 0.6 Å. So the boundary has changed its form, and the added resistance includes that. In r²SCAN and PBEsol and LAK this cell or the clean one lacks the second, refined self-consistent run, so their difference is less sure.", "r²SCAN": 0.08, "PBEsol": 0.06, "LAK": 0.09}, {"member": "Ru in place of Ti", "note": "The clean boundary has 1.94 fΩ m² in r²SCAN. In r²SCAN and PBEsol and LAK this cell or the clean one lacks the second, refined self-consistent run, so their difference is less sure.", "r²SCAN": 0.79, "PBEsol": 0.81, "LAK": 0.82}, {"member": "S in place of Si", "note": "The clean boundary has 1.94 fΩ m² in r²SCAN. In r²SCAN and PBEsol and LAK this cell or the clean one lacks the second, refined self-consistent run, so their difference is less sure.", "r²SCAN": 0.22, "PBEsol": 0.21, "LAK": 0.23}, {"member": "S in place of Ti", "note": "The clean boundary has 1.94 fΩ m² in r²SCAN. Its lowest form touches its own image in this narrow cell, or nearly. From its start at the searched site the grains slid by 0.3 Å, and neighbours' distances changed by up to 0.7 Å. So the boundary has changed its form, and the added resistance includes that. In r²SCAN and PBEsol and LAK this cell or the clean one lacks the second, refined self-consistent run, so their difference is less sure.", "r²SCAN": 0.17, "PBEsol": 0.16, "LAK": 0.16}, {"member": "Si in place of Ti", "note": "The clean boundary has 1.94 fΩ m² in r²SCAN. In r²SCAN and PBEsol and LAK this cell or the clean one lacks the second, refined self-consistent run, so their difference is less sure.", "r²SCAN": -0.13, "PBEsol": -0.11, "LAK": -0.13}, {"member": "Sn in place of Si", "note": "The clean boundary has 1.94 fΩ m² in r²SCAN. In r²SCAN and PBEsol and LAK this cell or the clean one lacks the second, refined self-consistent run, so their difference is less sure.", "r²SCAN": -0.22, "PBEsol": -0.21, "LAK": -0.21}, {"member": "Sn in place of Ti", "note": "The clean boundary has 1.94 fΩ m² in r²SCAN. From its start at the searched site the grains slid by 0.5 Å, and neighbours' distances changed by up to 0.3 Å. So the boundary has changed its form, and the added resistance includes that. In r²SCAN and PBEsol and LAK this cell or the clean one lacks the second, refined self-consistent run, so their difference is less sure.", "r²SCAN": 0.31, "PBEsol": 0.3, "LAK": 0.32}, {"member": "Ta in place of Si", "note": "The clean boundary has 1.94 fΩ m² in r²SCAN. In r²SCAN and PBEsol and LAK this cell or the clean one lacks the second, refined self-consistent run, so their difference is less sure.", "r²SCAN": 0.76, "PBEsol": 0.76, "LAK": 0.75}, {"member": "Ta in place of Ti", "note": "The clean boundary has 1.94 fΩ m² in r²SCAN. In r²SCAN the guest hardly binds to this boundary, if at all, so it wouldn't gather there. Its site lies 0.4 Å from the plane. In r²SCAN and PBEsol and LAK this cell or the clean one lacks the second, refined self-consistent run, so their difference is less sure.", "r²SCAN": 0.11, "PBEsol": 0.1, "LAK": 0.11}, {"member": "Ti in place of Si", "note": "The clean boundary has 1.94 fΩ m² in r²SCAN. In r²SCAN and PBEsol and LAK this cell or the clean one lacks the second, refined self-consistent run, so their difference is less sure.", "r²SCAN": 0.83, "PBEsol": 0.84, "LAK": 0.8}, {"member": "W in place of Si", "note": "The clean boundary has 1.94 fΩ m² in r²SCAN. In r²SCAN and PBEsol and LAK this cell or the clean one lacks the second, refined self-consistent run, so their difference is less sure.", "r²SCAN": 0.35, "PBEsol": 0.35, "LAK": 0.34}, {"member": "W in place of Ti", "note": "The clean boundary has 1.94 fΩ m² in r²SCAN. In r²SCAN the guest hardly binds to this boundary, if at all, so it wouldn't gather there. Its site lies 0.4 Å from the plane. In r²SCAN and PBEsol and LAK this cell or the clean one lacks the second, refined self-consistent run, so their difference is less sure.", "r²SCAN": 0.64, "PBEsol": 0.6, "LAK": 0.64}, {"member": "Zn in place of Si", "note": "The clean boundary has 1.94 fΩ m² in r²SCAN. In r²SCAN and PBEsol and LAK this cell or the clean one lacks the second, refined self-consistent run, so their difference is less sure.", "r²SCAN": -0.19, "PBEsol": -0.16, "LAK": -0.2}, {"member": "Zn in place of Ti", "note": "The clean boundary has 1.94 fΩ m² in r²SCAN. In r²SCAN and PBEsol and LAK this cell or the clean one lacks the second, refined self-consistent run, so their difference is less sure.", "r²SCAN": 0.44, "PBEsol": 0.49, "LAK": 0.39}], "agreement": {"margin": 0.058, "PBEsol against r²SCAN": {"on_each_member's_sign": {"agree": 33, "disagree": 0, "too_close_to_tell": 5}, "on_each_pair's_order": {"agree": 608, "disagree": 9, "too_close_to_tell": 86}, "mean_difference": 0.0155, "mean_absolute_difference_as_percent_of_the_mean_size": 9.9, "mean_absolute_difference_in_changes_between_members_as_percent_of_their_mean_size": 11.7}, "LAK against r²SCAN": {"on_each_member's_sign": {"agree": 31, "disagree": 0, "too_close_to_tell": 5}, "on_each_pair's_order": {"agree": 556, "disagree": 0, "too_close_to_tell": 74}, "mean_difference": 0.0025, "mean_absolute_difference_as_percent_of_the_mean_size": 5.3, "mean_absolute_difference_in_changes_between_members_as_percent_of_their_mean_size": 5.3}, "LDA against r²SCAN": {"on_each_member's_sign": {"agree": 2, "disagree": 0}, "on_each_pair's_order": {"agree": 0, "disagree": 0, "too_close_to_tell": 1}, "mean_difference": 0.19, "mean_absolute_difference_as_percent_of_the_mean_size": 200.0, "mean_absolute_difference_in_changes_between_members_as_percent_of_their_mean_size": null}}}]}